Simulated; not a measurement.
{"formula": "SrIn3", "space_group": "P6_3/mmc", "property": "electron–phonon coupling and superconductivity", "method": {"name": "An attempt at harmonic phonons and their coupling to the electrons by linear response in r²SCAN, without spin–orbit coupling, and then at the isotropic Eliashberg equations, with an assumed μ* of 0.13, the conventional value (arXiv:cond-mat/9604124), which we take at the phonons' root mean square energy", "program": "dft", "known_error": "In our tests, several metals that have been made had an imaginary phonon in PBEsol, and of the 48 that didn't, three had one in r²SCAN."}, "notes": ["The DFT code relaxed the crystal again in r²SCAN, where its volume is the same. Linear response gave its harmonic phonons and their coupling to the electrons, on a mesh that stands for a supercell 15 Å wide. The electrons' smearing of 0.4 eV, with which the phonons were calculated, can hide a weak charge-density wave. For the sums over the Fermi surface, the phonons and their coupling were interpolated onto a much denser mesh.", "The remaining notes are on the crystal's structure and ground state.", "A real form can lie above another if it is made at high pressure or temperature. DFT can also misrank two forms, as r²SCAN puts rutile above anatase, and hcp Co above bcc."], "caution": "Some of these results are doubtful; see the notes after them.", "structure": {"cell": {"a": 7.264, "c": 5.065}, "sites": [["Sr", "2c", "1/3", "2/3", 0.25], ["In", "6h", 0.8518, 0.7036, 0.25]], "relaxed_in": "r²SCAN", "starting_structure": "a calculated one from the Materials Project"}, "values": {"electron_phonon_coupling_lambda": null, "superconducting_temperature_K": null}, "ground_state": {"method": "r²SCAN", "program": "dft", "energy_above_hull_meV_per_atom": 57, "magnetic_order": "none"}, "notes_on_the_results": {"notes": ["No value is given. Its phonons are real at the calculated wavevectors but come out imaginary between them, as they do in a crystal that is nearly unstable, or on a mesh that is too coarse. One such is 0.4i meV, which may be a real instability or the interpolation's fault. There were 2 runs, in which the phonons' mesh, the k-points and the Fermi surface's mesh stood for supercells of the following widths. At 15, 29 and 87 Å, some phonons came out imaginary between the calculated wavevectors, and λ was 0.96. At 20, 41 and 122 Å, some phonons came out imaginary between the calculated wavevectors. No larger mesh was tried, by our limits on a calculation's memory and time. The last run that gave numbers is the one at 15, 29 and 87 Å.", "The run's numbers follow all the same. They may be far off.", "Coupling: λ = 0.96, with 0.63 states per eV per atom at r²SCAN's Fermi level. The density of states is averaged over much less than 0.1 eV, and a mean over that range differs from it. The phonons that couple have a logarithmic mean of 7.0 meV and a root mean square of 8.9 meV, so λ⟨ω²⟩ = 76 meV². That product goes inversely as the mass of the atoms that move, so it weighs light atoms most, and compares the strength of scattering only between crystals of like masses. The highest phonon is 17.6 meV.", "Phonons under 7.5 meV give half of λ. By wavevector, the 43% of the zone that couples most strongly gives half. The three lowest of the 24 branches give 31%. By the atoms that move, Sr gives 0.18 and In gives 0.78.", "Transition: the isotropic Eliashberg equations give 4.4 K with an assumed repulsion of μ* = 0.13 at the phonons' root mean square energy, 5.4 K with 0.10 and 3.5 K with 0.16. McMillan's formula gives 4.5 K, and Allen and Dynes's 4.8 K.", "The anisotropic equations, which let the gap vary over the Fermi surface as it can in a clean crystal, and follow the density of states away from the Fermi level, give 4.5 K. At a quarter of that temperature, the middle 90% of the states at the Fermi level have gaps of 0.70 to 0.81 meV, a spread of 16% of their mean.", "The coupling makes the electrons 1 + λ = 1.96 times as heavy, and with that their heat capacity over the temperature is γ = 11.70 mJ/(mol K²) per formula unit. The bands alone give a plasma energy of E = 5.2 eV and a Fermi speed of v = 0.69 × 10⁶ m/s, in the mean over directions. Without defects, the London penetration depth is then ħc√(1 + λ)/E = 53 nm. Mitrović's fit gives a superconducting gap of Δ = 0.72 meV for the isotropic transition, and so a coherence length of ħv/(πΔ(1 + λ)) = 103 nm.", "With an eighth of the points on the mesh for the Fermi surface, λ comes out 2% higher, and the transition 0.2 K higher. The full mesh's density of states is within 3% of the converged one. These numbers are from the run at 15, 29 and 87 Å. At q = (0.5, 0, 0.5) in the reciprocal axes of the cell that is given, where a distortion would double the primitive cell, the phonons are merely interpolated, so an instability there could be missed. The usual correction of the interpolated phonons, from a finer mesh of k-points, couldn't be had, so they are interpolated plainly, which can put λ a fifth or more off.", "The remaining notes are on the crystal's structure and ground state.", "Another structure of this formula, one from Alexandria in space group Cmcm, lies 19 meV per atom below the crystal."]}, "run_times": {"this_property": ["r²SCAN single point, 2 runs (8 atoms): 6 s (80 k-points) and 13 s (490 k-points) on 4 vCPUs (AMD EPYC).", "r²SCAN relaxation (8 atoms, 200 k-points, 7 steps): 16 s on 4 vCPUs (AMD EPYC).", "r²SCAN relaxation (8 atoms, 490 k-points, 5 steps): 11 s on 16 vCPUs (AMD EPYC).", "r²SCAN DFPT electron–phonon coupling with its ground state, Boltzmann resistivity and Eliashberg equations (8 atoms, 96 k-points, 12-point q-mesh, 2,592-point fine k- and q-mesh): 9.4 min on 16 vCPUs (AMD EPYC).", "r²SCAN DFPT electron–phonon coupling with its ground state, Boltzmann resistivity and Eliashberg equations, completed despite an imaginary phonon (8 atoms, 288 k-points, 36-point q-mesh, 7,776-point fine k- and q-mesh): 16 min on 60 vCPUs (Intel Xeon).", "Together these used 18 vCPU-hours."]}}